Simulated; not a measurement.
{"material": "amorphous SiO₂/largely crystalline HfO₂ with an oxide layer of 75% Ca and 25% Li", "family": "dipole layers between amorphous silica and largely crystalline hafnia", "design": {"dopant": "Ca", "codopant": "Li", "share": 25}, "added_cations_1e14_per_cm2": {"Ca": 5.44, "Li": 1.81}, "method": "Learned potentials made this structure. NEP89 quenched the two films, and PET-MAD relaxed them, and then, with every mass set to 25 u, melted the middle of the stack at 5000 K, held it at 3200 K for 4.5 ps, cooled it to 1400 K in 9 ps and then to 100 K, and relaxed it. r²SCAN at 500 eV (PAW, Γ point, dipole correction) then relaxed it for up to 12 steps, towards 0.12 eV/Å. Atoms tagged 0 stayed where the potentials put them, and those tagged 2 moved as one body. The undoped stacks' and crystalline oxides' values were calculated beforehand in the DFT code, with the same PAW files. A threshold shift is the vacuum step of a blank, which is the same stack with a layer of HfO₂, less this stack's.", "check_against_measurements": "This method missed its check: for six elements, differences between mean shifts were 0.32 V off, where 0.25 was allowed and predicting no change gives 0.44. That supports a large change's direction, and not its size. The other quantities are unchecked. No measured shift was compared for Ca. No measured shift was compared for Li.", "limits": "There is no silicon channel, gate metal or fixed charge, and the layer was put at the interface by hand. The potentials have no explicit long-range electrostatics. PET-MAD's energies favour large dipoles more than r²SCAN's do, so it probably exaggerates differences between layers. The slab's free faces can set its gap. The melt's height is fixed by an assumed volume for each oxide, which the added thickness mostly repeats.", "note": "This is one small glass. Its step scatters from glass to glass by 0.6 to 1.2 V, depending on the layer, so only the mean of many is a prediction. A state's shares are as the DFT code divides it among the atoms, and another division would give other shares.", "zero_of_the_shifts": "The blank only adds HfO₂ to HfO₂, which should shift nothing, yet its vacuum step lies 0.26 ± 0.05 V from that of the stack with no layer, for an unknown cause. So the zero of these shifts is unsure by about that much, and those from the blank were mostly more negative than the measured ones.", "threshold_shift_of_all_cells_V": {"mean": -0.834, "standard_error": 0.082, "cells": 124, "mean_from_the_stack_with_no_layer": -0.563}, "r2SCAN": {"vacuum_step_hafnia_less_silica_eV": 1.194, "slab_gap_eV": 2.998, "highest_filled_state_shares": {"O": 0.95, "Si": 0.0, "Hf": 0.04, "Li": 0.0, "Ca": 0.0}, "lowest_empty_state_shares": {"O": 0.69, "Si": 0.27, "Hf": 0.0, "Li": 0.02, "Ca": 0.02}, "threshold_shift_V": -2.786, "largest_force_left_eV_per_angstrom": 0.103, "dopants": {"Ca": {"effective_coordination_number": 4.36, "oxygen_bond_angstrom": 2.312, "share_of_its_oxygens_on_Si": 0.58, "share_of_its_oxygens_on_Hf": 0.42}, "Li": {"effective_coordination_number": 3.01, "oxygen_bond_angstrom": 1.94, "share_of_its_oxygens_on_Si": 0.43, "share_of_its_oxygens_on_Hf": 0.57}}, "Si_O_Si_bridges": 43, "oxygens_on_one_Si": 10, "O_O_bonds": 0}, "structure_from_the_learned_potentials": {"cell_angstrom": [10.5, 10.5, 28.0], "elements": "O O O Si O O Si O O Si Si Si O O Si Si O Si O Si O Si Si Si O O Si O Si O O O Si Si O O Si O O Si O O Si O O O O O O O O O O Si O Si Si O O Si O O O O O O O O Si O O O O O O O Hf Hf Hf Hf Hf Hf O Hf O Hf O O O O Hf O Hf O O O Hf O O Hf O O O O O O Hf Hf O O O O Hf Hf O O O O O O O O O O Hf O O O O O Hf Hf Hf Hf O Hf O Hf O O O O O Hf Li O Li Ca O O O Ca Ca Ca O O Ca Ca O", "tags": "100100001000001110111101111100100010100001000010111100110001100001110101211222212111111212221122221122111111212121212111212221212211222212121221111111111111111", "positions_angstrom": [[1.217, 10.362, 12.504], [1.394, 6.51, 7.286], [8.62, 4.161, 5.029], [0.516, 6.594, 10.908], [8.257, 10.079, 8.569], [5.277, 7.773, 5.501], [3.845, 8.242, 6.069], [9.301, 0.424, 6.467], [5.082, 8.333, 10.022], [4.896, 7.31, 8.779], [1.675, 0.043, 8.654], [8.517, 4.153, 8.157], [9.757, 8.275, 7.2], [2.667, 0.768, 7.618], [8.432, 9.812, 10.164], [7.166, 2.132, 10.936], [6.306, 2.316, 12.248], [6.628, 7.547, 6.355], [4.325, 5.934, 9.458], [2.66, 0.013, 11.695], [3.94, 2.287, 9.694], [8.255, 8.178, 15.929], [4.367, 3.67, 6.072], [4.823, 8.293, 11.653], [10.034, 10.02, 10.548], [10.04, 5.382, 11.396], [8.544, 4.774, 11.099], [0.354, 7.85, 11.957], [2.022, 5.938, 5.904], [6.277, 7.185, 7.922], [8.028, 8.345, 10.614], [3.202, 4.806, 5.937], [3.911, 0.792, 6.607], [8.727, 9.536, 7.118], [6.499, 2.518, 9.485], [3.847, 7.892, 7.673], [10.416, 9.445, 12.032], [3.892, 2.138, 5.649], [4.679, 3.568, 7.661], [0.535, 7.675, 8.007], [0.061, 2.708, 6.198], [8.542, 3.116, 11.117], [7.195, 4.681, 5.699], [7.486, 8.92, 6.287], [1.434, 8.998, 8.251], [0.747, 5.16, 5.187], [1.204, 1.442, 17.222], [3.81, 9.864, 5.826], [0.03, 7.067, 9.431], [7.677, 0.578, 10.914], [5.982, 8.773, 12.599], [3.408, 1.404, 12.076], [7.202, 4.192, 7.237], [10.064, 4.243, 5.848], [7.468, 5.468, 12.028], [3.618, 5.699, 10.926], [5.148, 2.332, 8.59], [7.341, 6.294, 5.638], [0.371, 0.977, 8.453], [3.108, 2.692, 11.037], [2.296, 0.03, 10.127], [2.702, 7.331, 5.314], [9.688, 4.899, 7.3], [8.979, 2.593, 8.274], [5.714, 4.137, 5.221], [2.053, 6.106, 10.861], [4.41, 6.69, 11.965], [8.26, 5.06, 9.486], [9.943, 1.676, 7.322], [3.49, 9.173, 12.011], [5.21, 1.019, 7.603], [4.612, 1.438, 17.301], [9.998, 0.83, 22.971], [9.541, 7.82, 15.056], [10.061, 1.809, 19.168], [1.249, 3.223, 20.955], [3.001, 4.64, 21.436], [1.249, 1.978, 22.543], [8.255, 7.222, 22.546], [7.824, 2.856, 15.572], [6.501, 4.642, 21.436], [8.345, 2.985, 18.892], [8.445, 1.549, 17.237], [8.238, 8.113, 18.869], [1.361, 4.504, 17.338], [2.939, 0.243, 17.392], [6.552, 4.369, 19.268], [8.26, 8.472, 20.964], [6.616, 9.585, 19.232], [1.25, 5.751, 21.156], [10.002, 9.887, 21.449], [1.252, 8.472, 20.963], [1.279, 3.091, 18.793], [9.925, 9.616, 19.362], [10.005, 8.519, 22.926], [3.0, 8.521, 22.919], [8.25, 1.976, 22.541], [2.998, 3.273, 22.911], [7.869, 6.971, 16.984], [6.49, 5.439, 17.52], [9.999, 3.272, 22.916], [4.75, 0.502, 21.152], [4.963, 6.799, 17.189], [8.439, 9.392, 17.115], [5.0, 9.438, 17.293], [6.556, 6.979, 19.115], [4.844, 8.146, 18.802], [3.073, 5.585, 17.295], [4.752, 5.755, 21.148], [6.636, 1.218, 15.496], [6.498, 3.272, 22.907], [3.037, 4.375, 19.327], [2.998, 9.889, 21.445], [6.401, 0.475, 17.434], [3.005, 6.078, 22.964], [6.507, 1.867, 18.9], [8.252, 0.499, 21.157], [2.723, 6.703, 15.694], [0.974, 9.336, 17.319], [2.906, 1.864, 19.034], [3.0, 0.832, 22.967], [8.993, 2.437, 14.091], [1.248, 0.5, 21.158], [4.748, 3.228, 20.953], [6.5, 9.89, 21.444], [3.013, 9.583, 19.181], [6.502, 6.078, 22.964], [2.968, 9.834, 15.628], [8.256, 3.223, 20.955], [8.253, 5.752, 21.152], [10.069, 0.39, 17.766], [4.622, 2.909, 18.831], [4.749, 1.978, 22.537], [4.753, 7.225, 22.542], [10.001, 6.077, 22.968], [10.002, 4.638, 21.441], [9.971, 4.296, 19.356], [1.252, 7.224, 22.547], [8.209, 4.149, 17.231], [6.503, 8.52, 22.916], [2.856, 7.073, 18.671], [4.751, 8.477, 20.96], [6.498, 0.832, 22.965], [1.184, 8.187, 18.931], [7.867, 7.028, 9.362], [6.625, 4.398, 15.168], [10.089, 5.385, 17.828], [4.594, 8.244, 15.403], [10.033, 7.106, 18.712], [9.199, 9.73, 12.999], [1.545, 2.892, 11.076], [10.355, 2.128, 12.364], [1.274, 8.342, 15.272], [8.007, 7.656, 12.984], [4.717, 4.273, 17.307], [7.014, 8.584, 14.975], [5.797, 4.331, 13.157], [7.112, 0.22, 13.53], [3.845, 4.176, 11.5]]}, "structure_after_r2SCAN": {"cell_angstrom": [10.5, 10.5, 28.0], "elements": "O O O Si O O Si O O Si Si Si O O Si Si O Si O Si O Si Si Si O O Si O Si O O O Si Si O O Si O O Si O O Si O O O O O O O O O O Si O Si Si O O Si O O O O O O O O Si O O O O O O O Hf Hf Hf Hf Hf Hf O Hf O Hf O O O O Hf O Hf O O O Hf O O Hf O O O O O O Hf Hf O O O O Hf Hf O O O O O O O O O O Hf O O O O O Hf Hf Hf Hf O Hf O Hf O O O O O Hf Li O Li Ca O O O Ca Ca Ca O O Ca Ca O", "tags": "100100001000001110111101111100100010100001000010111100110001100001110101211222212111111212221122221122111111212121212111212221212211222212121221111111111111111", "positions_angstrom": [[1.25, 10.315, 12.468], [1.394, 6.51, 7.286], [8.62, 4.161, 5.029], [0.513, 6.539, 10.859], [8.257, 10.079, 8.569], [5.277, 7.773, 5.501], [3.845, 8.242, 6.069], [9.301, 0.424, 6.467], [5.116, 8.314, 10.023], [4.896, 7.31, 8.779], [1.675, 0.043, 8.654], [8.517, 4.153, 8.157], [9.757, 8.275, 7.2], [2.667, 0.768, 7.618], [8.464, 9.775, 10.155], [7.175, 2.086, 10.915], [6.314, 2.246, 12.225], [6.628, 7.547, 6.355], [4.321, 5.928, 9.427], [2.687, 0.016, 11.684], [3.968, 2.23, 9.682], [8.745, 7.897, 15.673], [4.367, 3.67, 6.072], [4.833, 8.233, 11.653], [10.069, 9.994, 10.512], [9.979, 5.393, 11.389], [8.512, 4.709, 11.092], [0.432, 7.821, 11.86], [2.022, 5.938, 5.904], [6.277, 7.185, 7.922], [8.061, 8.298, 10.56], [3.202, 4.806, 5.937], [3.911, 0.792, 6.607], [8.727, 9.536, 7.118], [6.511, 2.499, 9.464], [3.847, 7.892, 7.673], [10.461, 9.394, 11.997], [3.892, 2.138, 5.649], [4.679, 3.568, 7.661], [0.535, 7.675, 8.007], [0.061, 2.708, 6.198], [8.55, 3.062, 11.052], [7.195, 4.681, 5.699], [7.486, 8.92, 6.287], [1.434, 8.998, 8.251], [0.747, 5.16, 5.187], [1.736, 1.096, 16.94], [3.81, 9.864, 5.826], [0.012, 7.02, 9.39], [7.681, 0.528, 10.887], [6.017, 8.551, 12.632], [3.33, 1.454, 12.061], [7.202, 4.192, 7.237], [10.064, 4.243, 5.848], [7.402, 5.353, 12.008], [3.598, 5.66, 10.888], [5.148, 2.332, 8.59], [7.341, 6.294, 5.638], [0.371, 0.977, 8.453], [3.114, 2.708, 10.976], [2.311, 0.024, 10.114], [2.702, 7.331, 5.314], [9.688, 4.899, 7.3], [8.979, 2.593, 8.274], [5.714, 4.137, 5.221], [2.024, 6.005, 10.78], [4.305, 6.684, 11.931], [8.242, 5.044, 9.48], [9.943, 1.676, 7.322], [3.584, 9.227, 11.968], [5.21, 1.019, 7.603], [5.143, 1.093, 17.03], [10.55, 0.453, 22.692], [9.978, 7.594, 14.702], [10.605, 1.438, 18.907], [1.801, 2.846, 20.676], [3.554, 4.263, 21.157], [1.801, 1.6, 22.264], [8.807, 6.845, 22.267], [8.3, 2.647, 15.381], [7.053, 4.264, 21.156], [8.905, 2.652, 18.629], [8.992, 1.245, 16.955], [8.779, 7.76, 18.6], [1.903, 4.126, 17.04], [3.479, -0.118, 17.133], [7.088, 4.009, 18.976], [8.812, 8.094, 20.684], [7.171, 9.239, 18.934], [1.803, 5.374, 20.876], [10.554, 9.509, 21.17], [1.805, 8.095, 20.683], [1.82, 2.718, 18.513], [10.473, 9.25, 19.076], [10.557, 8.142, 22.646], [3.552, 8.143, 22.64], [8.802, 1.598, 22.262], [3.551, 2.896, 22.632], [8.399, 6.661, 16.69], [7.014, 5.111, 17.238], [10.552, 2.894, 22.637], [5.302, 0.125, 20.873], [5.478, 6.458, 16.93], [8.982, 9.084, 16.841], [5.497, 9.114, 17.042], [7.098, 6.64, 18.839], [5.369, 7.796, 18.538], [3.598, 5.212, 17.037], [5.304, 5.378, 20.868], [7.124, 1.009, 15.279], [7.05, 2.895, 22.628], [3.575, 4.009, 19.036], [3.551, 9.512, 21.166], [6.931, 0.144, 17.2], [3.557, 5.701, 22.685], [7.049, 1.52, 18.629], [8.805, 0.121, 20.877], [3.269, 6.289, 15.375], [1.523, 8.99, 17.044], [3.443, 1.487, 18.754], [3.552, 0.455, 22.688], [9.418, 2.503, 13.857], [1.8, 0.123, 20.879], [5.3, 2.851, 20.673], [7.052, 9.512, 21.165], [3.557, 9.214, 18.913], [7.054, 5.701, 22.684], [3.474, 9.485, 15.335], [8.808, 2.846, 20.675], [8.805, 5.374, 20.873], [10.605, 0.056, 17.493], [5.155, 2.559, 18.562], [5.301, 1.601, 22.258], [5.306, 6.847, 22.263], [10.553, 5.699, 22.689], [10.554, 4.261, 21.161], [10.532, 3.931, 19.068], [1.804, 6.846, 22.268], [8.797, 3.871, 16.992], [7.055, 8.143, 22.637], [3.366, 6.725, 18.374], [5.304, 8.1, 20.681], [7.05, 0.454, 22.686], [1.701, 7.832, 18.662], [7.853, 6.986, 9.342], [7.066, 4.228, 15.1], [10.606, 5.003, 17.536], [5.083, 7.905, 15.177], [10.572, 6.745, 18.386], [9.198, 9.642, 12.893], [1.571, 2.947, 10.84], [10.487, 2.045, 12.094], [1.784, 7.959, 15.046], [8.2, 7.472, 12.851], [5.231, 3.919, 17.033], [7.426, 8.299, 14.813], [5.855, 4.165, 13.308], [7.115, -0.023, 13.39], [3.868, 4.152, 11.45]]}, "run_times": ["melt and quench of 2 cells with the learned potential PET-MAD, 64 runs (159 atoms): 1,928 to 5,851 s each on 4 vCPUs (AMD EPYC, Intel Xeon).", "r²SCAN relaxation, 124 runs (159 atoms): 124 to 1,254 s each on 16 vCPUs (AMD EPYC, Intel Xeon).", "HSE06 single point, 4 runs (159 atoms): 362 to 1,818 s each on 16 vCPUs (AMD EPYC, Intel Xeon)."]}